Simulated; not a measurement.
{"film": "amorphous InGaZnO₄ (cooled at 3 K/ps)", "defect": "an oxygen vacancy", "method": "Plane-wave PAW DFT in VASP 6.6.1, with the potentials In_d, Ga_d_GW, Zn, O and H, at 450 eV, in a periodic amorphous cell of about 72 metal atoms, made self-consistent at the one k-point (¼, ¼, ¼). Each run begins with a rough one in PBEsol, which in a charged cell gives a BRMIX warning, as it starts from neutral atoms. Every run is a single point at a structure that r²SCAN relaxed in our DFT code, in a cell that a learned potential had quenched. A defect's structure is a minimum from a search about one site. It needn't be the lowest there, nor its charge the stable one. The cell has one defect for about 100 O, and a uniform background cancels any charge. Its O are matched to the perfect film's by the least movement, which also names any vacant site, and a distance from the defect is from the nearest of that site and its H. The O K edge is the absorption of X-rays by one O's 1s electron, in the dipole approximation, as the mean of three polarisations. The cell is made self-consistent, without spin, with a whole 1s electron or half of one taken from that O and from the cell, in the meta-GGA r²SCAN or LAK. With that density held, the empty levels are found at four special k-points. A line's energy is its level, plus the cost in total energy of the whole hole in the same functional, plus one constant for each method, which puts crystalline ZnO's highest peak at 537.6 eV, the median of seven published spectra, which span 1.1 eV. Lines are Gaussians, 1 eV wide at half height, and there are no vibrations or excitations of a second electron. Everything is for 528 to 548 eV. The edge is where the cross-section first reaches 0.25 Mb, the mean energy is weighted by it, and a peak is a maximum that stands out by 3% of the highest. An initial-state shift is the depth of r²SCAN's 1s level with no hole, less the mean in the perfect cell. For that, the levels of the half of the atoms that lie furthest from the defect are aligned with the perfect cell's. The O is the hydroxyl's, or at a vacancy the one within 4 Å whose level the vacancy changes most, up or down. It's compared with the O at the same site of the perfect film. A film's spectrum would be the mean over all its O. In, Ga and Zn count as bonded to O within 2.65, 2.35 and 2.5 Å, and to H within 2.45, 2.2 and 2.25, and H to O within 1.3.", "film's_making": "The film is modelled by 8 cubic, periodic and stoichiometric cells of 168 atoms, with no surface and no hydrogen of their own. A learned potential cooled each from a melt, at 3 K/ps from 1,900 to 700 K, at no pressure. r²SCAN relaxed the cells to zero pressure, though a cube keeps a shear stress of about 1 GPa, and aged them: it put a vacancy (neutral, and +2) or a proton at each O, or a hydride beside each metal atom, relaxed, undid that and relaxed again, and kept any form that was over 0.04 eV lower with no O–O or metal–metal bond. A wider search can still find lower ones. A sputtered or ALD film isn't made so, and its structure may differ.", "known_errors": "At three sites in r²SCAN with a whole hole, a 3×3×3 mesh in place of the four k-points changed the cross-section by 1% on average, and moved the edge and peaks by at most 0.1 eV, though a faint peak can come or go. No larger cell was tried, and no second code has repeated a spectrum.", "lab_check": "Six measured peaks of crystalline β-Ga₂O₃, In₂O₃ and Mg(OH)₂ were compared with our nearest ones. On the scale that we had fixed beforehand, from the highest peaks of ZnO and MgO, r²SCAN's with a whole hole were 1.0 eV off on average, or 30% of the peaks' spacing, which misses our bar of 15%. That matched different peaks of MgO, so after seeing the spectra we set the scale here on ZnO alone. On it the miss is 0.5 eV (15%) with a whole hole in either functional, which is no fresh test. Half a hole does as well on the oxides, but gives no separate first peak in the hydroxide. The heights weren't checked, and we found no measured spectrum of a film like these or of a defect.", "series": "O K edges: oxygen vacancies in amorphous InGaZnO₄ (cooled at 3 K/ps)", "cell": {"name": "cell 1, site 120", "atoms_with_no_defect": "In24 Ga24 Zn24 O96", "side_Å": 12.86, "film's_density_g/cm³": 5.88}, "charge": "0", "metals_about_the_vacant_site_in_the_perfect_film": "InGaZn2", "atoms_within_4_Å_of_the_defect_or_described_below,_by_their_numbers_in_this_cell,_xyz_in_Å": "the vacant site: 0.00 0.00 0.00; Zn 59: -0.67 -0.54 1.51; Ga 40: -0.51 -1.53 -0.71; Zn 70: 0.38 1.54 -1.69; In 11: 2.14 0.58 0.97; O 86: 1.37 -1.00 2.00; O 134: 1.72 2.18 -0.35; O 80: -1.50 1.94 -1.46; O 156: 1.32 0.07 -2.56; Zn 66: -2.73 0.42 -0.94; O 135: -0.42 2.62 1.46; O 107: -0.04 -3.01 0.50; O 108: -2.26 -1.46 -1.54; O 119: 0.43 -2.58 -1.96; O 150: -0.57 0.50 3.29; O 165: -3.00 1.42 0.69; Ga 28: -1.81 2.90 0.18; O 88: -1.89 -1.75 2.41; O 117: 3.76 0.15 -0.22; Ga 27: 1.54 -1.66 -3.10; Ga 30: 1.04 3.78 0.45", "O": "atom 86", "is": "the most changed O within 4 Å", "neighbours_(and_how_many_O_each_metal_has)": "Zn at 1.96 Å (4 O), In at 2.04 Å (4 O), In at 2.13 Å (6 O), Zn at 2.15 Å (3 O)", "from_the_defect_Å": 2.62, "in_the_perfect_film": "Zn at 1.89 Å (4 O), In at 2.04 Å (6 O), In at 2.04 Å (5 O)", "moved_from_there_Å": 0.38, "initial-state_shift_in_r²SCAN_eV": 0.57, "of_which_the_change_from_the_perfect_film_eV": 1.04, "absorption_in_the_perfect_film": {"cross-section_in_Mb_at_every_0.5_eV_from_528_eV": {"r²SCAN, whole hole": "0.00 0.00 0.00 0.00 0.00 0.02 0.06 0.19 0.41 0.60 0.73 0.80 0.77 0.77 0.70 0.63 0.70 0.83 0.86 0.77 0.69 0.66 0.72 0.73 0.64 0.57 0.49 0.39 0.34 0.34 0.34 0.31 0.31 0.34 0.35 0.34 0.33 0.34 0.35 0.32 0.31", "r²SCAN, half a hole": "0.00 0.00 0.00 0.00 0.02 0.05 0.12 0.25 0.39 0.50 0.64 0.77 0.85 0.86 0.70 0.63 0.75 0.93 0.99 0.89 0.81 0.86 0.95 0.91 0.85 0.77 0.62 0.49 0.47 0.46 0.41 0.39 0.40 0.41 0.40 0.39 0.40 0.40 0.37 0.34 0.36", "LAK, whole hole": "0.00 0.00 0.00 0.00 0.01 0.03 0.07 0.21 0.42 0.58 0.69 0.76 0.77 0.78 0.71 0.64 0.72 0.83 0.83 0.73 0.66 0.63 0.67 0.68 0.60 0.56 0.48 0.38 0.33 0.33 0.33 0.31 0.31 0.34 0.34 0.32 0.31 0.33 0.34 0.31 0.31"}, "peaks_in_eV_(and_Mb)": {"r²SCAN, whole hole": "533.5 (0.80), 536.8 (0.86), 539.3 (0.74), 544.8 (0.35)", "r²SCAN, half a hole": "534.3 (0.88), 536.9 (1.00), 539.1 (0.96)", "LAK, whole hole": "534.4 (0.78), 536.7 (0.84), 539.3 (0.69), 544.7 (0.34), 546.8 (0.34)"}, "edge_eV": {"r²SCAN, whole hole": 531.66, "r²SCAN, half a hole": 531.51, "LAK, whole hole": 531.61}, "mean_energy_eV": {"r²SCAN, whole hole": 538.46, "r²SCAN, half a hole": 538.72, "LAK, whole hole": 538.42}}, "absorption_with_the_defect": {"cross-section_in_Mb_at_every_0.5_eV_from_528_eV": {"r²SCAN, whole hole": "0.00 0.00 0.00 0.00 0.00 0.02 0.15 0.38 0.48 0.48 0.53 0.60 0.79 0.93 0.97 0.94 0.83 0.73 0.74 0.82 0.72 0.61 0.55 0.53 0.56 0.52 0.46 0.43 0.37 0.33 0.33 0.34 0.36 0.36 0.35 0.33 0.31 0.32 0.33 0.34 0.34", "r²SCAN, half a hole": "0.00 0.00 0.00 0.00 0.01 0.05 0.22 0.50 0.57 0.50 0.49 0.60 0.83 1.00 1.05 0.98 0.87 0.82 0.94 1.03 0.92 0.79 0.71 0.74 0.73 0.64 0.59 0.51 0.44 0.41 0.42 0.43 0.44 0.42 0.39 0.35 0.35 0.37 0.38 0.38 0.38", "LAK, whole hole": "0.00 0.00 0.00 0.00 0.00 0.04 0.19 0.40 0.44 0.46 0.51 0.58 0.78 0.93 0.97 0.92 0.80 0.71 0.73 0.78 0.68 0.58 0.52 0.49 0.52 0.49 0.43 0.41 0.36 0.33 0.32 0.33 0.35 0.36 0.34 0.32 0.30 0.31 0.32 0.33 0.34"}, "peaks_in_eV_(and_Mb)": {"r²SCAN, whole hole": "535.0 (0.97), 537.5 (0.82), 540.1 (0.56), 544.3 (0.36)", "r²SCAN, half a hole": "531.8 (0.58), 534.9 (1.05), 537.4 (1.03), 539.7 (0.75)", "LAK, whole hole": "534.9 (0.97), 537.4 (0.78), 540.1 (0.52), 544.4 (0.36)"}, "edge_eV": {"r²SCAN, whole hole": 531.22, "r²SCAN, half a hole": 531.05, "LAK, whole hole": 531.12}, "mean_energy_eV": {"r²SCAN, whole hole": 538.33, "r²SCAN, half a hole": 538.44, "LAK, whole hole": 538.28}}, "change_from_the_perfect_film_eV": {"edge": {"r²SCAN, whole hole": -0.44, "r²SCAN, half a hole": -0.46, "LAK, whole hole": -0.49}, "mean energy": {"r²SCAN, whole hole": -0.12, "r²SCAN, half a hole": -0.28, "LAK, whole hole": -0.13}}, "run_times": ["r²SCAN ground state, with core levels and field gradients, in VASP, 2 runs (167 to 168 atoms): 471 to 1,169 s each on 16 vCPUs (Intel Xeon).", "r²SCAN single point with a core hole, and its absorption at that density, in VASP, 2 runs (167 to 168 atoms): 2,493 to 3,559 s each on 16 vCPUs (AMD EPYC, Intel Xeon).", "r²SCAN single point with half a core hole, and its absorption at that density, in VASP, 2 runs (167 to 168 atoms): 2,142 to 3,090 s each on 16 vCPUs (Intel Xeon).", "LAK single point with a core hole, and its absorption at that density, in VASP, 2 runs (167 to 168 atoms): 2,094 to 2,652 s each on 16 vCPUs (AMD EPYC).", "LAK ground state, with core levels and field gradients, in VASP, 2 runs (167 to 168 atoms): 669 to 1,065 s each on 16 vCPUs (AMD EPYC, Intel Xeon)."]}